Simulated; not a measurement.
{"material": "amorphous Al₅₅B₃₇Zr₈ oxide", "family": "silicate glasses and oxynitrides", "design": {"base": "Al", "second": "B", "second_percent": 37, "third": "Zr", "third_percent": 8, "fourth": null, "fourth_percent": 0, "nitrogen": 0}, "nominal_atomic_percent": {"Al": 21.65, "B": 14.57, "O": 60.63, "Zr": 3.15}, "method": "One cell of this glass, which learned potentials quenched from the melt and DFT then relaxed. One cell's values scatter about the glass's. Springs kept the hot anions from pairing. So fast a quench leaves more disorder than a real glass has, and the composition may really crystallise or unmix. VASP then calculated the cells in r²SCAN+rVV10 at one k-point, without spin. A cell counts as relaxed if no force is over 0.15 eV/Å. A learned potential proposes how the ions follow a strain or a field, and directions in which it slides are pinned. That can leave one cell's modulus a fifth too high. The moduli are Voigt's averages, an upper bound. Neighbours are counted within 1.32 times the cation's usual distance to its three nearest anions, and their means are over the cations. The mean bond length averages each kind of bond's median. The formation energy is from the elements' crystals and molecules, whose runs had their own cutoff and k-meshes, with no correction. The electrons' responses are plain r²SCAN's. The spectrum is of independent electrons on a finer mesh, with the empty bands raised by HSE06's shift. Tauc's line is fitted where α is 30,000 to 200,000 per cm, and no gap is given where it ends well below the cells' lowest transitions. The index is at 633 nm, from ε∞ in a finite field, with that spectrum's dispersion.", "check_against_measurements": {"summary": "Against measurements on dense films and bulk glasses of oxides and oxynitrides, this method's mean error, and its root-mean-square error in a change, were: density 1% low and 5% (45 cases); Young's modulus 18% low and 21% (29 cases); index 1% high and 3% (34 cases); dielectric constant κ 3% low and 37% (76 cases); Tauc gap 13% low and 23% (31 cases, and 1 with no value). Over amorphous materials of all sorts, they were 1% high and 2% for 50 bond lengths, and 1% high and 13% for 53 coordination numbers. No formation energy or thermal conductivity was compared.", "properties": {"density": {"bar": "met", "least_change_taken_as_resolved": "12%"}, "Young's modulus": {"bar": "missed, with an error in a change of 21% (23% among films), against a bar of 11% and 64% for predicting no change", "least_change_taken_as_resolved": "26%"}, "refractive index": {"bar": "missed, with an error in a change of 4.1% among films, against a bar of 3.5% and 19% for predicting no change", "least_change_taken_as_resolved": "7%"}, "dielectric constant κ": {"bar": "missed, with an error in a change of 37% (45% among films), against a bar of 15% and 90% for predicting no change", "least_change_taken_as_resolved": "45%"}, "Tauc gap": {"bar": "missed, with an error in a change of 23%, against a bar of 9% and 39% for predicting no change", "least_change_taken_as_resolved": "26%"}, "mean bond length": {"bar": "missed, with an error in a change of 2.7% among films, against a bar of 2% and 22% for predicting no change", "least_change_taken_as_resolved": "4%"}, "mean coordination number": {"bar": "missed, with an error in a change of 13% (15% among films), against a bar of 10% and 69% for predicting no change", "least_change_taken_as_resolved": "17%"}}}, "atoms_in_the_cell": {"Al": 22, "B": 14, "O": 60, "Zr": 3}, "density_g_per_cm3": 3.078, "youngs_modulus_gpa": 130.805, "mean_coordination": 4.205, "mean_bond_length_angstrom": 1.74, "formation_energy_ev_per_atom": -2.981, "static_dielectric_constant": 7.264, "refractive_index": 1.681, "tauc_gap_ev": 5.749, "bulk_modulus_gpa": 104.071, "shear_modulus_gpa": 50.679, "electronic_dielectric_constant": 2.782, "hse06_gap_between_levels_at_gamma_ev": 5.759, "failures": [], "structure_from_the_learned_potential": {"cubic_cell_side_angstrom": 10.242, "positions_angstrom": {"Al": [[8.333, 5.203, 4.182], [8.353, 0.944, 8.302], [0.877, 4.701, 8.129], [2.37, 8.025, 7.462], [0.985, 6.921, 10.117], [4.483, 6.301, 9.364], [6.329, 6.617, 6.044], [0.227, 0.268, 0.307], [8.296, 3.664, 0.312], [0.373, 5.352, 2.158], [1.707, 9.123, 1.871], [3.671, 5.0, 7.024], [5.923, 3.285, 2.797], [3.405, 0.863, 10.223], [1.807, 0.096, 6.203], [9.913, 8.784, 7.896], [7.063, 1.547, 5.417], [3.118, 2.755, 5.087], [8.344, 1.712, 2.491], [0.529, 4.588, 5.288], [4.904, 9.036, 5.694], [8.473, 8.914, 1.82]], "B": [[8.376, 6.341, 1.055], [7.172, 7.133, 3.334], [4.74, 7.049, 3.601], [0.321, 1.942, 4.566], [5.464, 0.87, 8.954], [5.332, 3.522, 8.918], [0.472, 2.758, 1.466], [6.442, 7.829, 0.241], [5.678, 3.98, 5.15], [2.969, 6.534, 1.814], [1.826, 2.107, 8.336], [7.065, 9.291, 6.747], [8.657, 6.195, 7.981], [3.297, 0.045, 4.003]], "O": [[3.07, 1.0, 4.983], [7.825, 7.703, 0.659], [1.95, 0.013, 0.534], [4.692, 3.637, 1.593], [9.912, 1.655, 1.225], [3.567, 6.664, 7.823], [1.76, 2.764, 1.767], [3.82, 6.092, 0.716], [0.915, 8.785, 6.62], [8.315, 1.747, 6.687], [7.418, 3.015, 1.704], [10.175, 9.233, 1.568], [1.994, 0.921, 7.737], [4.423, 0.904, 1.469], [2.121, 5.327, 2.073], [4.918, 7.4, 4.948], [9.691, 10.221, 9.033], [4.588, 9.775, 3.994], [1.301, 3.06, 4.719], [4.266, 4.498, 8.93], [7.792, 0.268, 1.608], [1.517, 5.358, 6.574], [9.393, 5.012, 8.211], [3.507, 7.003, 3.047], [9.204, 7.302, 8.474], [10.181, 5.412, 3.824], [3.326, 9.151, 6.458], [9.964, 3.92, 1.29], [4.628, 3.347, 4.297], [2.05, 7.544, 1.255], [6.338, 3.041, 6.02], [3.313, 3.383, 6.648], [0.512, 0.83, 5.241], [6.514, 4.034, 8.658], [4.428, 0.022, 9.088], [7.561, 5.947, 7.207], [1.338, 8.117, 8.914], [7.458, 8.543, 3.188], [6.717, 0.504, 8.695], [2.515, 2.329, 9.567], [9.043, 4.317, 5.628], [8.55, 2.581, 9.151], [7.511, 6.702, 4.72], [0.874, 2.999, 7.97], [5.723, 8.748, 0.914], [9.906, 6.545, 1.04], [9.482, 2.171, 3.756], [6.698, 4.331, 4.058], [5.985, 7.08, 9.487], [8.105, 6.213, 2.548], [5.075, 2.229, 9.213], [1.593, 5.345, 9.574], [7.929, 5.337, 0.268], [6.361, 10.236, 5.935], [6.184, 8.226, 6.852], [6.775, 1.556, 3.624], [8.339, 9.437, 7.125], [5.223, 5.139, 6.008], [5.847, 6.806, 2.88], [2.287, 9.764, 3.324]], "Zr": [[3.06, 4.014, 0.693], [5.817, 10.126, 2.306], [7.993, 3.674, 7.355]]}}, "structure_relaxed_by_dft": {"cubic_cell_side_angstrom": 10.22, "positions_angstrom": {"Al": [[8.334, 5.217, 4.177], [8.351, 0.89, 8.237], [0.838, 4.674, 8.163], [2.426, 8.04, 7.461], [1.071, 6.863, 10.169], [4.509, 6.267, 9.318], [6.28, 6.613, 6.033], [0.165, 0.365, 0.379], [7.72, 3.644, 0.034], [0.433, 5.474, 2.412], [1.691, 9.131, 1.841], [3.589, 4.994, 6.956], [5.858, 3.253, 2.76], [3.35, 0.842, 10.135], [1.851, 0.091, 6.189], [9.94, 8.748, 7.916], [7.328, 1.595, 5.188], [3.05, 2.753, 4.986], [8.285, 1.78, 2.404], [0.517, 4.618, 5.346], [4.982, 9.084, 5.641], [8.46, 8.908, 1.817]], "B": [[8.482, 6.285, 1.091], [7.197, 7.136, 3.347], [4.78, 7.054, 3.594], [0.135, 1.88, 4.69], [5.411, 0.798, 8.803], [5.257, 3.475, 8.848], [0.496, 2.827, 1.783], [6.514, 7.762, 0.226], [5.672, 3.963, 5.093], [3.021, 6.534, 1.817], [1.803, 2.108, 8.305], [7.176, 9.316, 6.617], [8.559, 6.178, 7.927], [3.286, 0.037, 3.968]], "O": [[3.036, 1.007, 4.933], [7.888, 7.644, 0.672], [1.892, 0.043, 0.502], [4.697, 3.617, 1.488], [9.907, 1.729, 1.408], [3.6, 6.674, 7.791], [1.835, 2.741, 1.814], [3.829, 6.072, 0.685], [0.977, 8.776, 6.637], [8.378, 1.765, 6.662], [7.287, 2.996, 1.584], [10.15, 9.245, 1.593], [2.007, 0.919, 7.721], [4.384, 0.894, 1.379], [2.153, 5.353, 2.116], [4.947, 7.42, 4.939], [9.668, 10.191, 9.068], [4.587, 9.772, 3.949], [1.11, 3.021, 4.692], [4.256, 4.489, 8.792], [7.789, 0.285, 1.555], [1.55, 5.335, 6.64], [9.345, 5.014, 8.114], [3.552, 7.003, 3.048], [9.058, 7.317, 8.362], [0.015, 5.713, 4.069], [3.392, 9.165, 6.433], [9.969, 3.909, 2.099], [4.587, 3.349, 4.234], [2.122, 7.568, 1.25], [6.392, 3.008, 5.934], [3.235, 3.373, 6.544], [0.487, 0.773, 5.282], [6.516, 3.961, 8.919], [4.387, 10.168, 9.038], [7.421, 5.851, 7.218], [1.311, 8.001, 8.885], [7.48, 8.54, 3.198], [6.686, 0.484, 8.589], [2.492, 2.35, 9.537], [9.003, 4.272, 5.589], [8.509, 2.529, 9.097], [7.495, 6.689, 4.736], [0.831, 2.981, 7.94], [5.8, 8.721, 0.857], [9.986, 6.524, 1.123], [9.059, 1.944, 4.061], [6.682, 4.322, 3.997], [6.05, 6.967, 9.482], [8.149, 6.184, 2.574], [4.959, 2.171, 8.879], [1.571, 5.257, 9.616], [8.122, 5.27, 0.284], [6.535, 0.023, 5.743], [6.264, 8.276, 6.787], [6.625, 1.599, 3.472], [8.429, 9.481, 7.073], [5.183, 5.108, 5.961], [5.883, 6.809, 2.866], [2.279, 9.715, 3.307]], "Zr": [[3.003, 3.998, 0.697], [5.791, 10.127, 2.236], [7.963, 3.624, 7.301]]}}, "run_times": ["melt and quench on the learned potential PET-MAD-S 1.6 (with VASP's single points, to correct its pressure), 6 runs (99 to 102 atoms): 5,768 to 6,021 s each on 4 vCPUs (AMD EPYC).", "r²SCAN+rVV10 relaxation in VASP, 6 runs (99 to 102 atoms): 191 to 746 s each on 16 vCPUs (AMD EPYC, Intel Xeon).", "r²SCAN response to a field in VASP, 4 runs (99 atoms): 551 to 1,464 s each on 16 vCPUs (AMD EPYC, Intel Xeon).", "r²SCAN+rVV10 force constants in VASP, 4 runs (99 atoms): 370 to 616 s each on 16 vCPUs (AMD EPYC, Intel Xeon).", "r²SCAN+rVV10 elastic constants in VASP, 6 runs (99 to 102 atoms): 569 to 1,193 s each on 16 vCPUs (AMD EPYC, Intel Xeon).", "HSE06 levels in VASP, 4 runs (99 atoms): 100 to 129 s each on 16 vCPUs (AMD EPYC, Intel Xeon).", "r²SCAN optical spectrum in VASP, 4 runs (99 atoms): 388 to 567 s each on 16 vCPUs (AMD EPYC, Intel Xeon)."]}